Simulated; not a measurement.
{"formula": "CuAs2", "space_group": "P2_1/c", "property": "Bader charges", "method": {"name": "r²SCAN, with Bader's analysis of the density", "program": "our DFT code", "known_error": "In our tests on over 100 crystals, our DFT code's and VASP's mean charges of an element differed by 0.01 e in the median, and by about 0.3 e at most, in perchlorates, where our DFT code's match a calculation with all the electrons."}, "notes": ["Sites are numbered by element in the order of the structure's list, and are given only where an element's atoms differ by 0.05 e or more.", "A Bader charge is not an oxidation state: in a salt it's usually smaller, and in an alloy it also counts how the atoms share the space.", "Our own script averages the atoms' charges, and gives any maximum of the density on a bond between two like atoms of a non-metal or metalloid to those atoms."], "values": {"mean_charges_e": {"Cu": 0.23, "As": -0.12}, "charges_of_unlike_sites_e": {"As1": -0.22, "As2": -0.01}, "mean_basin_volumes_Å3": {"Cu": 14.9, "As": 21.7}}, "structure": {"cell": {"a": 6.069, "b": 5.156, "c": 8.036, "beta": 112.06}, "sites": [["Cu", "4e", 0.1483, 0.0146, 0.431], ["As", "4e", 0.2237, 0.7162, 0.6983], ["As", "4e", 0.4013, 0.1325, 0.077]], "relaxed_in": "r²SCAN", "starting_structure": "a calculated one from the Alexandria database"}, "ground_state": {"method": "r²SCAN", "program": "our DFT code", "energy_above_hull_meV_per_atom": 4, "magnetic_order": "none"}, "notes_on_the_results": {"notes": ["The remaining notes are on the crystal's structure and ground state.", "At its size, the gap in r²SCAN is typically 20 to 40% too narrow, by our tests, and can be under half the real one."]}, "run_times": {"this_property": ["Our DFT code, r²SCAN single point with Bader charges (12 atoms, 160 k-points): 38 s on 4 vCPUs (AMD EPYC)."]}}